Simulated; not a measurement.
{"formula": "LaCeBr6", "space_group": "P-6", "property": "magnetic ground state among collinear orders", "method": {"name": "r²SCAN+U (U = 1 eV on Ce)", "program": "dft", "known_error": "On oxides and halides of Ce and uranium we have tested it on only two measured magnets, which are too few to give its error."}, "notes": ["The moments are spins alone, and a site's is that within a sphere whose radius is about 0.4 of its atom's shortest bond.", "In our tests on UO₂, CeO₂ and CeF₃, the gap in r²SCAN+U was about 1 to 3 eV too narrow (against the measured gaps in Chen and Kaltsoyannis, J. Phys. Chem. C 126, 11426, 2022; Lukens et al., Chemical Science, 2023; and Itoh et al., Journal of Luminescence, 2009)."], "caution": "Some of these results are doubtful; see the notes after them.", "values": {"magnetic_order": "ferromagnetic", "kind_of_order_is_decided_in_this_method": false, "net_moment_μB_per_formula_unit": 1.0, "magnetisation_T": 0.046, "site_moments_μB": {"Ce": 1.0}, "list_of_orders": [{"order": "spins opposed in all of the Ce–Ce pairs at 4.47 Å and none at 8.08 Å", "energy_meV_per_magnetic_atom": -0.2}, {"order": "spins opposed in all of the Ce–Ce pairs at 4.47 Å and 2/3 at 8.08 Å", "energy_meV_per_magnetic_atom": -0.2}, {"order": "parallel spins", "energy_meV_per_magnetic_atom": 0}, {"order": "spins opposed in none of the Ce–Ce pairs at 4.47 Å and 2/3 at 8.08 Å", "energy_meV_per_magnetic_atom": 0.0}]}, "structure": {"cell": {"a": 8.078, "c": 4.472}, "sites": [["La", "1a", 0, 0, 0], ["Ce", "1d", "1/3", "2/3", 0.5], ["Br", "3j", 0.0565, 0.4224, 0], ["Br", "3k", 0.2797, 0.2469, 0.5]], "relaxed_in": "r²SCAN+U (U = 1 eV on Ce)", "starting_structure": "a calculated one from the Open Quantum Materials Database"}, "ground_state": {"method": "r²SCAN+U", "program": "dft", "energy_above_hull_meV_per_atom": 0}, "notes_on_the_results": {"notes": ["By their coarse meshes of k-points, the list's energies can be several meV off.", "The lowest orders that were compared lie within 1 meV per magnetic atom of each other, so in this method the crystal would order only below about 10 K, if at all, unless other pairs of spins couple more strongly.", "The magnetic order is undecided, since the lowest states are too close to rank with confidence. One of them has opposed spins and no net moment, and the values are for another.", "No state is clearly lower than this one, of those found from five collinear starts. The list's distances and energies, per Ce, are from rougher runs with fewer k-points, on the structure relaxed from parallel spins. With the full k-points, and relaxed only where that promised a gain, the best other state lies 0.2 meV per Ce lower. That is so slight that parallel spins are shown by convention. The gap depends on the order: in r²SCAN+U and on the same k-points, another state, with opposed spins and no net moment, has a gap that is 0.07 eV wider. The list leaves out the state without moments, which lies at +985.", "The electrons with a U may settle in several states, and this is the lowest that a search found in this cell. The orbitals with a U have less symmetry than the starting structure, and the atoms were free to follow. The moment on Ce is the spin alone, without the orbital moment, which opposes the spin and is usually larger. A run that starts from free atoms' orbitals, with high parallel spins, ends instead in another insulating state. That lies 19 meV per atom above the lowest state that a search of the orbitals finds, with both on a starting guess that a learned potential had relaxed and DFT hadn't."]}}